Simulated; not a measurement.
{"material": "amorphous SiO₂/largely crystalline HfO₂ with an oxide layer of Ta, at 3.6×10¹⁴ cations/cm²", "family": "thinner and thicker dipole layers between amorphous silica and largely crystalline hafnia", "design": {"dopant": "Ta", "codopant": null, "share": 50, "cations": 4}, "added_cations_1e14_per_cm2": {"Ta": 3.63}, "method": "Learned potentials made this structure. NEP89 quenched the two films, and PET-MAD relaxed them, and then, with every mass set to 25 u, melted the middle of the stack at 5000 K, held it at 3200 K for 4.5 ps, cooled it to 1400 K in 9 ps and then to 100 K, and relaxed it. r²SCAN at 500 eV (PAW, Γ point, dipole correction) then relaxed it for up to 12 steps, towards 0.12 eV/Å. Atoms tagged 0 stayed where the potentials put them, and those tagged 2 moved as one body. The undoped stacks' and crystalline oxides' values were calculated beforehand in the DFT code, with the same PAW files. A threshold shift is the vacuum step of a blank, which is the same stack with a layer of HfO₂, less this stack's. The blank's layer has as many cations as this one. What HSE06 adds to the blank is taken from a blank with eight. No cell was tested for whether bonds still join the silica to the hafnia.", "check_against_measurements": "At this dose the method failed its check. With La, Al and Y, mean shifts from the blank were 0.165 V off, where predicting no shift gives 0.166, though the three came out in the measured order. From the stack with no layer, which wasn't the check's zero, they were 0.05 V off. The measured values were interpolated or scaled from other doses, and the other elements and quantities are unchecked at this one. Measured with Ta alone, in other stacks: about +0.1 V from a cap of unknown dose (Sato et al., VLSI Symposium 2008).", "limits": "There is no silicon channel, gate metal or fixed charge, and the layer was put at the interface by hand. The potentials have no explicit long-range electrostatics. PET-MAD's energies favour large dipoles more than r²SCAN's do, so it probably exaggerates differences between layers. The slab's free faces can set its gap. The melt's height is fixed by an assumed volume for each oxide, which the added thickness mostly repeats.", "note": "This is one small glass. Its step scatters from glass to glass by 0.6 to 1.2 V, depending on the layer, so only the mean of many is a prediction. A state's shares are as the DFT code divides it among the atoms, and another division would give other shares.", "zero_of_the_shifts": "The blank only adds HfO₂ to HfO₂, which should shift nothing, yet its vacuum step lies 0.21 ± 0.05 V from that of the stack with no layer, for an unknown cause. So the zero of these shifts is unsure by about that much, and those from the blank were mostly more negative than the measured ones.", "threshold_shift_of_all_cells_V": {"mean": -0.264, "standard_error": 0.068, "cells": 128, "mean_from_the_stack_with_no_layer": -0.051}, "r2SCAN": {"vacuum_step_hafnia_less_silica_eV": -1.899, "slab_gap_eV": 4.251, "highest_filled_state_shares": {"O": 0.96, "Si": 0.0, "Hf": 0.04, "Ta": 0.0}, "lowest_empty_state_shares": {"O": 0.36, "Si": 0.01, "Hf": 0.11, "Ta": 0.51}, "threshold_shift_V": 0.014, "largest_force_left_eV_per_angstrom": 0.043, "dopants": {"Ta": {"effective_coordination_number": 5.05, "oxygen_bond_angstrom": 1.948, "share_of_its_oxygens_on_Si": 0.42, "share_of_its_oxygens_on_Hf": 0.53}}, "Si_O_Si_bridges": 41, "oxygens_on_one_Si": 14, "O_O_bonds": 0}, "structure_from_the_learned_potentials": {"cell_angstrom": [10.5, 10.5, 29.0], "elements": "O O Si O Si Si Si O O O O Si O O O O O O O Si O Si O Si O Si Si O O Si O Si O O O O O Si O O Si O Si Si O O Si O O O O Si Si O O O Si O Si O O O O O O O O Si O Si Si O Hf O O Hf O Hf O O Hf O Hf O O O O O Hf Hf O O Hf O O O O Hf O O Hf O O O O O O O Hf Hf O O O O Hf O Hf O Hf Hf O O Hf Hf Hf O O Hf O O Hf O Hf O O O O Hf O Hf O O O O O Ta O O O Ta Ta O O O O Ta O O", "tags": "01110001101101101001010101101101101111000100010111111011000110001001110122111111122221211221121121211211112212212122222112221121222221112211212111111111111111", "positions_angstrom": [[1.367, 3.552, 9.301], [1.818, 2.688, 11.754], [7.543, 6.166, 10.627], [5.376, 7.507, 15.394], [2.68, 0.043, 7.505], [1.785, 3.06, 7.804], [7.221, 2.867, 6.189], [3.627, 9.29, 13.386], [7.558, 7.773, 10.65], [1.906, 1.447, 7.737], [7.031, 9.919, 12.129], [4.026, 6.835, 15.909], [5.672, 4.278, 8.892], [6.468, 2.182, 16.39], [6.712, 9.546, 14.77], [3.459, 10.0, 8.851], [3.123, 4.647, 18.381], [0.466, 3.497, 6.879], [2.461, 7.602, 8.831], [1.885, 2.581, 13.367], [6.526, 1.433, 5.788], [0.843, 6.378, 12.326], [8.234, 2.994, 7.541], [7.758, 9.365, 10.769], [9.153, 5.465, 6.811], [7.753, 9.489, 13.55], [3.791, 0.29, 13.92], [6.089, 9.77, 7.022], [9.262, 9.794, 11.243], [4.034, 3.781, 14.98], [8.081, 5.749, 9.13], [2.759, 8.574, 12.268], [2.883, 3.771, 13.849], [5.876, 3.805, 6.402], [0.513, 2.854, 14.208], [1.139, 5.138, 11.362], [6.015, 5.664, 10.929], [2.013, 3.946, 10.732], [10.291, 7.312, 8.125], [7.688, 7.738, 7.6], [4.943, 3.433, 7.713], [10.468, 7.456, 11.474], [8.811, 6.591, 7.932], [9.366, 3.856, 6.659], [3.839, 0.305, 6.358], [3.732, 8.41, 10.982], [5.399, 0.698, 6.754], [3.573, 4.416, 10.568], [8.046, 7.88, 13.342], [5.361, 3.307, 14.115], [2.744, 7.624, 15.372], [0.167, 9.027, 11.131], [5.772, 2.339, 12.81], [5.242, 8.067, 8.812], [8.418, 5.641, 11.888], [1.444, 9.513, 11.993], [3.756, 8.474, 9.383], [8.5, 3.417, 5.27], [6.584, 8.789, 8.189], [5.64, 3.081, 11.385], [7.294, 2.029, 13.253], [1.533, 9.385, 7.209], [3.312, 3.668, 7.502], [7.314, 9.8, 9.238], [2.392, 1.124, 13.823], [0.505, 9.265, 9.602], [5.182, 1.82, 7.945], [1.751, 8.338, 16.437], [4.798, 1.067, 12.902], [5.198, 4.35, 10.464], [1.046, 8.33, 8.388], [2.24, 7.102, 12.71], [8.414, 9.66, 22.196], [4.916, 0.596, 23.723], [9.023, 4.314, 15.835], [1.603, 0.328, 18.403], [1.526, 9.513, 20.052], [5.046, 5.543, 18.539], [8.44, 9.303, 20.005], [4.836, 9.49, 20.057], [10.003, 2.849, 19.688], [10.161, 5.528, 21.914], [1.409, 4.409, 22.2], [3.164, 0.272, 21.912], [3.162, 5.519, 21.905], [4.242, 0.17, 15.45], [10.164, 0.277, 21.903], [4.667, 6.699, 19.992], [1.178, 5.492, 18.239], [6.663, 6.995, 23.296], [1.411, 0.594, 23.724], [8.433, 9.427, 16.707], [4.881, 1.226, 16.965], [1.409, 3.036, 23.674], [9.52, 6.586, 18.73], [1.291, 4.25, 20.047], [4.908, 3.038, 23.678], [8.328, 5.642, 17.452], [3.161, 2.994, 21.718], [0.907, 9.471, 15.634], [6.885, 2.982, 19.6], [8.41, 5.848, 23.73], [3.364, 1.457, 18.401], [1.57, 7.017, 19.581], [2.604, 9.133, 17.664], [1.241, 1.769, 19.738], [10.162, 8.251, 21.717], [6.662, 8.249, 21.713], [6.618, 10.02, 19.362], [10.163, 6.998, 23.302], [4.912, 5.846, 23.719], [6.689, 6.889, 17.772], [10.164, 3.001, 21.716], [0.68, 1.498, 16.9], [3.163, 6.993, 23.293], [3.162, 8.245, 21.709], [10.164, 1.744, 23.298], [6.664, 0.276, 21.906], [6.663, 1.742, 23.302], [2.986, 3.063, 19.614], [8.463, 4.176, 20.154], [8.414, 0.594, 23.724], [1.412, 9.659, 22.195], [3.163, 1.742, 23.302], [10.236, 8.333, 19.489], [4.948, 3.882, 19.98], [8.412, 8.29, 23.67], [3.295, 8.077, 19.544], [4.912, 8.287, 23.667], [8.414, 3.036, 23.672], [4.912, 4.404, 22.199], [6.663, 5.524, 21.908], [8.413, 4.411, 22.202], [3.927, 6.948, 17.546], [5.986, 9.581, 17.524], [1.4, 4.488, 16.378], [1.415, 8.288, 23.668], [4.914, 9.658, 22.195], [5.908, 1.325, 18.954], [7.52, 2.976, 14.984], [1.415, 5.847, 23.726], [8.444, 1.661, 19.422], [6.658, 2.997, 21.721], [4.222, 5.271, 15.571], [10.395, 9.796, 18.061], [9.779, 10.456, 15.994], [9.146, 10.102, 14.192], [10.083, 4.03, 18.025], [9.051, 1.749, 15.733], [6.841, 8.32, 16.28], [0.133, 3.214, 16.046], [3.847, 2.774, 16.194], [6.798, 4.381, 18.098], [7.294, 4.871, 14.188], [10.466, 5.949, 13.643], [8.55, 6.134, 13.755], [0.874, 7.169, 17.087], [8.24, 6.887, 15.774]]}, "structure_after_r2SCAN": {"cell_angstrom": [10.5, 10.5, 29.0], "elements": "O O Si O Si Si Si O O O O Si O O O O O O O Si O Si O Si O Si Si O O Si O Si O O O O O Si O O Si O Si Si O O Si O O O O Si Si O O O Si O Si O O O O O O O O Si O Si Si O Hf O O Hf O Hf O O Hf O Hf O O O O O Hf Hf O O Hf O O O O Hf O O Hf O O O O O O O Hf Hf O O O O Hf O Hf O Hf Hf O O Hf Hf Hf O O Hf O O Hf O Hf O O O O Hf O Hf O O O O O Ta O O O Ta Ta O O O O Ta O O", "tags": "01110001101101101001010101101101101111000100010111111011000110001001110122111111122221211221121121211211112212212122222112221121222221112211212111111111111111", "positions_angstrom": [[1.367, 3.552, 9.301], [1.823, 2.719, 11.72], [7.545, 6.188, 10.636], [5.322, 7.665, 15.377], [2.68, 0.043, 7.505], [1.785, 3.06, 7.804], [7.221, 2.867, 6.189], [3.638, 9.395, 13.347], [7.582, 7.794, 10.66], [1.906, 1.447, 7.737], [7.028, 9.985, 12.089], [3.943, 7.024, 15.841], [5.672, 4.278, 8.892], [6.38, 2.371, 16.364], [6.672, 9.619, 14.679], [3.459, 10.0, 8.851], [3.053, 4.855, 18.326], [0.466, 3.497, 6.879], [2.461, 7.602, 8.831], [1.854, 2.654, 13.331], [6.526, 1.433, 5.788], [0.85, 6.418, 12.334], [8.234, 2.994, 7.541], [7.77, 9.387, 10.759], [9.153, 5.465, 6.811], [7.766, 9.594, 13.507], [3.781, 0.388, 13.906], [6.089, 9.77, 7.022], [9.27, 9.82, 11.241], [3.949, 3.955, 14.915], [8.081, 5.749, 9.13], [2.764, 8.627, 12.267], [2.806, 3.891, 13.784], [5.876, 3.805, 6.402], [0.468, 2.94, 14.147], [1.14, 5.174, 11.368], [6.0, 5.722, 10.901], [2.008, 3.991, 10.717], [10.291, 7.312, 8.125], [7.688, 7.738, 7.6], [4.943, 3.433, 7.713], [10.479, 7.477, 11.46], [8.811, 6.591, 7.932], [9.366, 3.856, 6.659], [3.839, 0.305, 6.358], [3.73, 8.428, 10.98], [5.399, 0.698, 6.754], [3.556, 4.486, 10.546], [8.203, 8.017, 13.333], [5.286, 3.471, 14.065], [2.695, 7.874, 15.318], [0.17, 9.048, 11.131], [5.739, 2.462, 12.805], [5.242, 8.067, 8.812], [8.375, 5.684, 11.944], [1.438, 9.55, 11.995], [3.756, 8.474, 9.383], [8.5, 3.417, 5.27], [6.584, 8.789, 8.189], [5.616, 3.144, 11.359], [7.264, 2.22, 13.278], [1.533, 9.385, 7.209], [3.312, 3.668, 7.502], [7.314, 9.8, 9.238], [2.38, 1.219, 13.823], [0.505, 9.265, 9.602], [5.182, 1.82, 7.945], [1.674, 8.563, 16.37], [4.801, 1.172, 12.912], [5.179, 4.411, 10.444], [1.046, 8.33, 8.388], [2.246, 7.154, 12.721], [8.32, 9.893, 22.134], [4.822, 0.828, 23.661], [9.006, 4.604, 15.655], [1.514, 0.561, 18.351], [1.43, 9.755, 19.996], [4.984, 5.773, 18.497], [8.353, 9.542, 19.95], [4.723, 9.718, 20.004], [9.923, 3.133, 19.611], [10.067, 5.761, 21.853], [1.315, 4.642, 22.138], [3.07, 0.505, 21.85], [3.068, 5.752, 21.843], [4.221, 0.296, 15.44], [10.07, 0.51, 21.842], [4.571, 6.92, 19.943], [1.126, 5.72, 18.149], [6.569, 7.228, 23.235], [1.317, 0.827, 23.663], [8.294, 9.722, 16.689], [4.8, 1.412, 16.934], [1.315, 3.269, 23.612], [9.437, 6.854, 18.669], [1.198, 4.495, 19.975], [4.814, 3.27, 23.616], [8.27, 5.864, 17.416], [3.067, 3.226, 21.656], [0.804, 9.692, 15.598], [6.808, 3.2, 19.526], [8.316, 6.08, 23.669], [3.286, 1.669, 18.37], [1.487, 7.256, 19.492], [2.512, 9.348, 17.611], [1.142, 2.017, 19.663], [10.068, 8.483, 21.656], [6.568, 8.482, 21.652], [6.514, 10.209, 19.317], [10.069, 7.231, 23.24], [4.818, 6.079, 23.658], [6.628, 7.101, 17.773], [10.07, 3.234, 21.655], [0.614, 1.727, 16.845], [3.069, 7.225, 23.231], [3.068, 8.478, 21.647], [10.07, 1.977, 23.236], [6.57, 0.509, 21.844], [6.569, 1.975, 23.24], [2.899, 3.286, 19.553], [8.369, 4.431, 20.086], [8.32, 0.827, 23.662], [1.318, 9.892, 22.134], [3.069, 1.975, 23.24], [10.14, 8.576, 19.449], [4.872, 4.106, 19.916], [8.318, 8.522, 23.608], [3.207, 8.302, 19.477], [4.818, 8.52, 23.605], [8.32, 3.269, 23.61], [4.818, 4.637, 22.137], [6.569, 5.756, 21.846], [8.319, 4.644, 22.14], [3.831, 7.125, 17.482], [5.862, 9.76, 17.495], [1.366, 4.659, 16.317], [1.321, 8.521, 23.606], [4.82, 9.891, 22.134], [5.843, 1.522, 18.914], [7.413, 3.219, 14.975], [1.321, 6.08, 23.664], [8.394, 1.93, 19.334], [6.564, 3.23, 21.659], [4.1, 5.464, 15.461], [10.309, 10.014, 17.997], [9.682, 10.698, 15.974], [9.072, 10.347, 14.176], [9.972, 4.308, 17.921], [8.961, 2.018, 15.746], [6.764, 8.517, 16.258], [0.078, 3.425, 15.948], [3.778, 2.953, 16.138], [6.73, 4.583, 18.012], [7.123, 5.143, 14.255], [10.466, 6.005, 13.646], [8.541, 6.237, 13.801], [0.818, 7.35, 16.974], [8.188, 7.13, 15.786]]}, "run_times": ["melt and quench of 2 cells with the learned potential PET-MAD, 64 runs (158 atoms): 1,997 to 5,531 s each on 4 vCPUs (AMD EPYC, Intel Xeon).", "r²SCAN relaxation, 128 runs (158 atoms): 118 to 1,079 s each on 16 vCPUs (AMD EPYC, Intel Xeon).", "HSE06 single point, 4 runs (158 atoms): 459 to 984 s each on 16 vCPUs (AMD EPYC, Intel Xeon)."]}